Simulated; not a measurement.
{"property": "migration barrier of a dopant or an impurity", "host": "YF3", "host_structure": "orthorhombic", "guest": "Sb", "defect": "interstitial Sb", "charge": -1, "unpaired_electrons": 0, "choice_of_charge": "A rough first look in r²SCAN tried the charges +5, +3, +1 and −1. This one was taken as the lowest of those over part of the gap. It needn't be the stable one at a given Fermi level.", "definition": "The highest point of the lowest path that was found on which the guest can travel without end in at least one direction, counted from the defect's lowest form (a form is a relaxed local minimum), at a fixed charge and spin. As for diffusion in equilibrium, the path needn't pass through that form, though a guest that starts there has to get out of it first. The guest may take a host atom's site while that atom stays beside it (within 3.3 Å for the lowest form, unless the path has a lower one, and about 4.6 Å on the way, or 0.3 Å more in the larger cell). It leaves out the energy to form the defect, and any trapping at others.", "method": "Plane-wave PAW DFT in our DFT code, on the host's r²SCAN lattice, with the supercell fixed and all atoms free. Forms were relaxed from many starts and joined by climbing-image elastic bands, in r²SCAN at 420 eV, in 64 sites with one mean-value k-point. The search then went on from its low forms and hops in 256 sites with the Γ point. In all it took 179 relaxations and 127 bands in r²SCAN. r²SCAN's barrier is from single points on the deciding structures, at 520 eV with one mean-value k-point. HSE06's adds to each of those the change from r²SCAN to HSE06 in the 64-site cell, where both relaxed the forms and the bands. HSE06 had no search of its own. The barrier has no spin polarisation. Single points at 420 eV, with the searches' k-points, then tested the lowest form and the highest saddle against r²SCAN's triplet and, if that lay under 2.5 eV above, against a start with opposite spins. Warnings about magnetism can come from those. A charged cell has a uniform background, and no correction, which would nearly cancel in a barrier. There is no zero-point, thermal, spin–orbit or added dispersion term.", "known_errors": "Against measured barriers of interstitials, r²SCAN missed 13 in covalent semiconductors, mostly silicon, by 0.11 eV on average (at worst 0.75 too low); 5 of H, Li and He in TiO₂, SnO₂ and In₂O₃ by 0.42 eV on average (at worst 1.15 too low); and 10 loosely measured ones, most in nitrides, by 0.43 eV on average (at worst 1.15 too low). HSE06 did about as well. None was of a halogen or in HfO₂, ZrO₂ or Al₂O₃, and a measured barrier can include trapping or be along a harder direction. The search can miss a lower form or path. A second one, with other random starts and twice the effort, moved 3 of 97 barriers by over 0.1 eV. VASP, on the same structures, came within 0.02 eV of 18 r²SCAN barriers of closed-shell defects in hosts with a gap, on average, and 0.11 at worst.", "doubts": ["Some of these results are doubtful; see the notes after them."], "migration_barrier_eV": {"r2SCAN": 0.82, "HSE06": 0.73}, "r2SCAN_barrier_is_for_travel": "within the (0 1 0) plane", "directions": {"about": "These are r²SCAN's as relaxed, and those by extent count from form A. Directions and planes are in the conventional cell, and stand for their equivalents, which together may span more dimensions than one path does. All but the lowest had a lighter search, and so are upper bounds.", "r2SCAN_barriers_by_extent_of_travel_eV": {"within the (0 1 0) plane": 0.83, "in all three dimensions": 1.15}, "if_it_never_rests_on_a_host_site": {"r2SCAN_barrier_eV": 0.65, "from_a_form_whose_r2SCAN_energy_is_eV": 0.18, "which_is": "Sb between the sites. Nearest to the guest are 2 F at 2.13 to 2.26 Å."}}, "path": {"about": "Structures and energies here are r²SCAN's as relaxed, before the final single points, and energies count from form A. A letter stands for all of a form's copies by symmetry, and a hop may be taken either way. Up to five of the lowest forms are listed, with those on the path. Other atoms than those named may lie well off their sites.", "forms": {"A": {"r2SCAN_energy_eV": 0.0, "is": "Sb 0.5 Å from a site of F, with a displaced F atom 2.1 Å from it. Nearest to the guest are 1 F at 2.12 Å."}, "B": {"r2SCAN_energy_eV": 0.15, "is": "Sb 1.0 Å from a site of F, with a displaced F atom 3.3 Å from it. Nearest to the guest are 2 F at 2.21 to 2.36 Å."}, "C": {"r2SCAN_energy_eV": 0.18, "is": "Sb between the sites. Nearest to the guest are 2 F at 2.13 to 2.26 Å."}, "D": {"r2SCAN_energy_eV": 0.23, "is": "Sb between the sites. Nearest to the guest are 2 F at 2.21 to 2.22 Å."}, "E": {"r2SCAN_energy_eV": 0.24, "is": "Sb between the sites, with a displaced F atom 2.1 Å from it. Nearest to the guest are 1 F at 2.11 Å and 1 F at 2.39 Å."}, "F": {"r2SCAN_energy_eV": 0.31, "is": "Sb 0.8 Å from a site of F, with a displaced F atom 2.1 Å from it. Nearest to the guest are 1 F at 2.09 Å."}, "G": {"r2SCAN_energy_eV": 0.57, "is": "Sb between the sites, with a displaced F atom 2.1 Å from it. Nearest to the guest are 2 F at 2.14 to 2.24 Å."}, "H": {"r2SCAN_energy_eV": 0.65, "is": "Sb 0.8 Å from a site of F, with a displaced F atom 4.1 Å from it. Nearest to the guest are 2 F at 2.26 to 2.44 Å and 1 Y at 2.79 Å."}}, "hops": [{"hop": 1, "between": ["C", "A"], "largest_moves": "F by 2.4 Å, Sb by 1.2 Å, F by 1.1 Å and F by 1.1 Å", "r2SCAN_energies_along_it_eV": [0.18, 0.41, 0.6, 0.66, 0.64, 0.53, 0.27, 0.05, 0.0]}, {"hop": 2, "between": ["C", "G"], "largest_moves": "F by 1.8 Å and Sb by 0.6 Å", "r2SCAN_energies_along_it_eV": [0.18, 0.44, 0.72, 0.63, 0.57]}, {"hop": 3, "between": ["B", "G"], "largest_moves": "F by 2.2 Å, F by 1.5 Å, Sb by 1.1 Å and F by 1.1 Å", "r2SCAN_energies_along_it_eV": [0.15, 0.3, 0.48, 0.66, 0.7, 0.74, 0.79, 0.83, 0.81, 0.64, 0.57], "is_the_highest": true}, {"hop": 4, "between": ["H", "B"], "largest_moves": "F by 1.4 Å and F by 1.4 Å", "r2SCAN_energies_along_it_eV": [0.65, 0.71, 0.69, 0.54, 0.35, 0.24, 0.15]}, {"hop": 5, "between": ["F", "H"], "largest_moves": "F by 1.7 Å and F by 1.3 Å", "r2SCAN_energies_along_it_eV": [0.31, 0.36, 0.52, 0.7, 0.77, 0.72, 0.65]}, {"hop": 6, "between": ["C", "F"], "largest_moves": "F by 2.0 Å, Sb by 1.9 Å and F by 1.0 Å", "r2SCAN_energies_along_it_eV": [0.18, 0.3, 0.43, 0.49, 0.7, 0.46, 0.43, 0.31]}], "a_sequence_of_hops_that_repeats": [1, 2, 3, 4, 5, 6, 1], "at_the_highest_saddle": "Nearest to the guest are 2 F at 2.20 to 2.21 Å and 1 Y at 2.74 Å."}, "r2SCAN_as_relaxed_by_sites_in_the_supercell_eV": {"64": 1.03, "256": 0.83}, "structures": {"about": "The cells are the host's r²SCAN ones. The atoms are those within 4.5 Å of the guest, in Å from it, as r²SCAN relaxed them. The saddle needn't lie beside the lowest form.", "space_group": "Pnma (62)", "conventional_cell_ang": [[6.374, 0.0, 0.0], [0.0, 6.862, 0.0], [0.0, 0.0, 4.377]], "supercell_ang": [[12.748, 0.0, -8.754], [-12.748, 0.0, -8.754], [0.0, 13.723, 8.754]], "lowest_form": ["Sb 0.00 0.00 0.00", "F -0.03 2.11 -0.14", "F -0.82 -2.29 -1.28", "Y -0.65 -0.13 -2.67", "F -2.15 1.32 1.30", "F -2.09 -1.54 1.18", "Y -0.75 -0.10 2.75", "Y 2.74 -0.11 0.88", "F 1.38 1.27 2.24", "F 1.38 -1.39 2.28", "F 1.37 1.17 -2.51", "F 1.30 -1.46 -2.50", "F 2.51 2.00 -0.14", "F 2.41 -2.25 -0.08", "F -0.98 2.15 -2.31", "F -2.89 -0.07 -1.72", "F 0.11 -3.48 0.82", "Y -3.71 -0.11 0.55", "Y 1.15 3.24 -1.68", "F 3.65 -0.15 -1.34", "Y -2.02 3.35 0.27", "F -0.78 2.10 3.27", "Y 1.10 -3.51 -1.52", "F -0.78 -2.31 3.22", "F -0.12 3.83 1.30", "Y -2.09 -3.56 0.16", "F -2.90 -0.17 3.15", "F -2.00 -1.56 -3.59", "F -3.91 2.03 -0.21"], "highest_saddle": ["Sb 0.00 0.00 0.00", "F 1.25 1.44 1.09", "F -1.35 -1.67 -0.55", "Y -0.21 -1.83 2.03", "Y 1.47 2.23 -1.03", "F -2.17 -0.15 1.89", "F 1.87 0.06 -2.26", "Y -1.85 2.08 1.00", "F -0.66 2.41 -1.72", "F 2.50 -1.48 1.02", "F -3.09 0.79 -0.49", "F 1.20 -0.29 2.99", "F -1.87 -0.05 -2.65", "F 1.29 -2.60 -1.57", "Y 0.07 -1.32 -3.04", "F 0.01 3.43 0.49", "F 3.34 0.88 -0.42", "Y 3.14 -1.29 -1.11", "F 0.16 -3.56 0.69", "F -0.79 2.02 2.98", "Y -3.31 -1.37 -1.38", "F 0.15 0.85 -3.84", "F -2.16 -2.79 1.78", "F -1.91 -2.60 -2.78", "Y 1.47 2.01 3.47", "F 1.44 -2.80 2.97", "F 3.07 2.33 2.03", "F -1.21 -1.43 3.95", "Y -1.71 2.12 -3.57"]}, "notes_on_the_results": {"doubts": ["The r²SCAN search in 64 sites also met a path whose top is at only about 0.5 eV. It isn't counted, since it has a dip that relaxes to a form in which the displaced host atom is further from the guest, or the host further rearranged. The real barrier could be that low.", "The lowest form's or the saddle's largest moves, in the smaller cell and then in HSE06, add up to over 0.8 Å, so HSE06's value is less sure."]}, "warnings_in_any_run_including_those_set_aside": {"cutoff_below_recommended": "The cutoff of 420 eV is below the recommended 500 eV.", "changed_orbitals": "An atom's p, d or f electrons moved to other orbitals or atoms between two SCF runs.", "barrier_in_doubt": "The path is highest at an end point, so it has no barrier, to the accuracy of force_tolerance.", "neb_end_point": "The last end point has a residual force of 0.892 eV/Å, so the barrier from this end point is underestimated.", "lost_moment": "An atom or the cell lost its initial magnetic moment."}, "run_times": ["a first look at one charge, with several r²SCAN relaxations side by side, in our DFT code (65 atoms): 160 s on 16 vCPUs (AMD EPYC).", "a stretch of the search, which is many r²SCAN relaxations and elastic bands, in our DFT code, 5 runs (65 to 257 atoms): 434 to 6,442 s each on 16 vCPUs (AMD EPYC).", "r²SCAN single point, in our DFT code, 2 runs (65 atoms): 13 to 14 s each on 16 vCPUs (AMD EPYC).", "r²SCAN single point, at the higher cutoff and on the finer mesh, in our DFT code, 6 runs (257 atoms): 67 to 93 s each on 16 vCPUs (AMD EPYC).", "relaxations in r²SCAN and then in HSE06, in our DFT code, 3 runs (65 atoms): 48 to 60 s each on 16 vCPUs (AMD EPYC).", "elastic bands in r²SCAN and then in HSE06, with their ends' relaxations, in our DFT code, 3 runs (65 atoms): 176 to 966 s each on 16 vCPUs (AMD EPYC).", "HSE06 single point, in our DFT code (65 atoms): 26 s on 16 vCPUs (AMD EPYC).", "r²SCAN single points that test a closed shell against spin-polarised states, in our DFT code (257 atoms): 262 s on 16 vCPUs (AMD EPYC).", "r²SCAN and HSE06 single points that test a closed shell against spin-polarised states, in our DFT code, 2 runs (65 atoms): 205 to 206 s each on 16 vCPUs (AMD EPYC)."]}